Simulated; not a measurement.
{"formula": "In2S3", "space_group": "C2/m", "property": "relaxed structure and formation energy", "method": {"name": "r²SCAN", "program": "dft", "known_error": "On compounds other than oxides and halides in our tests, it missed measured formation enthalpies by 0.06 eV per atom and volumes by 1.6% on average. Its competing phases and elements may have used one too. Put on one zero, their energies agreed within 0.13 meV per atom in nine of ten, but about one magnetic run in fifty ended in another state."}, "notes": ["A learned potential took the relaxation's first steps, and DFT finished it. No distortion of lower symmetry was looked for, except any that an order of spins or orbitals brings, so the crystal may be unstable against one.", "The hull is built from a list of measured and predicted phases of these elements, in the same method. Most of those were relaxed by a learned potential and then loosely by DFT, which in a few left the potential's cell as it was.", "A label such as In1 counts that element's sites, in the structure's order.", "The formation energy is relative to tetragonal In and orthorhombic S₈."], "values": {"formation_energy_eV_per_atom": -0.736, "energy_above_hull_meV_per_atom": 30, "cohesive_energy_eV_per_atom": 3.47, "band_gap_eV": 0.92, "gap_is_direct": false, "least_direct_gap_eV": 0.95, "density_g_per_cm3": 4.52, "volume_Å3_per_atom": 23.92, "magnetic_order": "none", "dimensions_of_bonding": 3, "is_polar": false, "nearest_neighbours_Å": {"In–S": 2.44}, "neighbours": {"In1": "4 S (2 at 2.44, 1 at 2.46 and 1 at 2.52 Å) [InS₄ tetrahedron, angles 106 to 113°]", "In2": "6 S (2 at 2.58, 1 at 2.61 and 3 at 2.69 Å) [InS₆ octahedron, angles 82 to 100°]", "S1": "4 In (1 at 2.52 and 3 at 2.69 Å)", "S2": "3 In (1 at 2.46 and 2 at 2.58 Å)", "S3": "3 In (2 at 2.44 and 1 at 2.61 Å)"}, "shortest_distances_of_other_pairs_Å": {"In–In": 3.95}, "lowest_mixture_of_other_formulas": [{"formula": "In11S16", "space_group": "P-4m2", "share_of_atoms": 0.982, "formation_energy_eV_per_atom": -0.744, "structure_is_from": "the Materials Project"}, {"formula": "S", "share_of_atoms": 0.018}], "energy_above_that_mixture_meV_per_atom": -5}, "measured": ["Measured on In2S3 (I41/amd): band gap 2.12 eV (powder, optical characterisation).", "Measured on In2S3 (β, I41/amd): band gap 2.0 eV (direct).", "Measured on In2S3 (beta, tetragonal, I41/amd): band gap 2.0 eV (single crystal, optical absorption).", "Measured on In2S3 (I41/amd): cohesive energy 3.45 eV per atom (heats of formation).", "Measured on In2S3 (β, I41/amd): density 4.613 g/cm³ (single crystal).", "Measured on In2S3 (I41/amd): density 4.63 g/cm³.", "Measured on In2S3 (β, I41/amd): density 4.61 g/cm³.", "Measured on In2S3 (I41/amd): formation enthalpy -85 kcal/mol (298 K).", "Measured on In2S3 (I41/amd): formation enthalpy -355.6 kJ/mol (298 K).", "Measured on In2S3 (I41/amd): formation enthalpy -355.8 kJ/mol (298 K).", "Measured on In2S3 (β, I41/amd): smallest direct gap 2.03 eV (300 K, optical).", "Measured on In2S3 (β, I41/amd): smallest direct gap 2.0 eV (300 K, optical).", "Measured on In2S3 (R-3c): volume 21.83 Å³/atom (diffraction)."], "structure": {"cell": {"a": 16.496, "b": 3.947, "c": 7.531, "beta": 102.71}, "sites": [["In", "4i", 0.0883, 0, 0.3036], ["In", "4i", 0.3369, 0, 0.1858], ["S", "4i", 0.1713, 0, 0.0598], ["S", "4i", 0.1825, 0, 0.6063], ["S", "4i", 0.4989, 0, 0.2462]], "relaxed_in": "r²SCAN", "before_relaxation": {"source": "a calculated one from the Open Quantum Materials Database", "space_group": "C2/m", "cell": {"a": 16.617, "b": 3.98, "c": 7.569, "beta": 102.68}, "sites": [["In", "4i", 0.089, 0, 0.3059], ["In", "4i", 0.3372, 0, 0.1856], ["S", "4i", 0.1713, 0, 0.0593], ["S", "4i", 0.1845, 0, 0.6074], ["S", "4i", 0.4995, 0, 0.2482]]}}, "notes_on_the_results": {"notes": ["Through its 4 S, In1 shares corners with 9 In (In–S–In 108 to 126°). Through its 6 S, In2 shares edges with 4 In, and corners with 7 In (In–S–In 115 to 126°).", "The crystal lies 30 meV per atom above another structure of this formula, a measured one (COD 4000813) in space group I4_1/amd. That structure has a formation energy of −0.767 eV per atom and 24.1 Å³ per atom, and is listed with 40 atoms in its primitive cell. On its own mesh of k-points, that structure's gap is 1.4 eV in r²SCAN.", "No moments survive from a start with parallel spins.", "The band gap is indirect, from a point near k = (0, 0.2, 0) to Γ. The least direct gap lies at Γ. Here k is in the reciprocal axes of the conventional cell.", "At its size, the gap in r²SCAN is typically 20 to 40% too narrow, by our tests, and can be under half the real one."]}, "run_times": {"relaxation_and_ground_state": ["The learned potential PET-MAD, first guess at the structure, which DFT may not use (10 atoms): 14 s on 4 vCPUs (AMD EPYC).", "r²SCAN single point, 2 runs (10 atoms): 11 s (36 k-points, spin-polarised) and 23 s (160 k-points) on 4 vCPUs (AMD EPYC).", "r²SCAN relaxation (10 atoms, 96 k-points, 5 steps): 9 s on 16 vCPUs (AMD EPYC).", "r²SCAN single point with band energies (10 atoms, 96 k-points, bands at 183 k-points): 12 s on 16 vCPUs (AMD EPYC).", "r²SCAN single point with band energies (10 atoms, 96 k-points, bands at 22 k-points): 11 s on 4 vCPUs (AMD EPYC).", "Together these used 9.5 vCPU-minutes."]}}